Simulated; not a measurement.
{"formula": "HoZrSb", "space_group": "I4/mmm", "property": "vacancy", "of": {"defect": "Zr vacancy", "charge": 0}, "method": {"name": "r²SCAN+rVV10 supercell, relaxed in a fixed cell", "program": "our DFT code", "known_error": "In 25 pure metals the vacancy's energy was 0.3 eV from the measured one on average and up to 1.1 eV off; no alloy or metallic compound was checked, and of magnetic compounds only two oxides, whose O vacancies were 0.3 and 0.9 eV too high."}, "notes": ["The values leave out spin–orbit coupling.", "The remaining notes are on the crystal's structure and ground state.", "Ho is calculated as trivalent, with its 4f electrons held in the core, so their moment and levels are left out. Its PAW file is pslibrary's, regenerated with an added f projector that was set by agreement with VASP.", "The ground state's values with spin–orbit coupling are our DFT code's without it, plus the changes that VASP finds in r²SCAN, since our DFT code can't add it with our PAW files that hold 4f electrons in the core."], "caution": "The crystal's structure or ground state is in some doubt; see the notes after the results.", "values": {"formation_energy_with_its_atom_put_in_its_element_eV": null, "element_as": null, "change_of_net_moment_without_4f_moments_muB": null}, "structure": {"cell": {"a": 4.24, "c": 16.494}, "sites": [["Ho", "4e", 0, 0, 0.1766], ["Zr", "4c", 0, 0.5, 0], ["Sb", "4e", 0, 0, 0.366]], "relaxed_in": "r²SCAN+rVV10", "starting_structure": "a calculated one from the Materials Project"}, "ground_state": {"method": "r²SCAN+rVV10", "program": "our DFT code", "energy_above_hull_meV_per_atom": 0, "magnetic_order_without_4f_moments": "ferromagnetic", "kind_of_order_is_decided_in_this_method": false}, "notes_on_the_results": {"notes": ["Its energy isn't settled. It changes the moments of atoms over 5.2 Å away by up to 0.4 μB, so the supercell has left the crystal's magnetic state. In a supercell of 54 atoms that repeats every 12.2 Å, the calculation gave 1.33 eV for the vacancy, against ω-Zr (space group P6/mmm, lower in r²SCAN+rVV10 than its usual form). The cell's net moment changed by 1.33 μB. A lone vacancy's energy in this crystal may be very different, so nothing here counts as a value. A learned potential (PET-OMat) gave DFT its first guess.", "The remaining notes are on the crystal's structure and ground state.", "The magnetic order is undecided, since the lowest states are too close to rank with confidence. DFT often gives a metal weak moments, outside its 4f shells, that the real one lacks, so this one's may not be real. In the real crystal, ordered 4f spins can induce such weak moments, and set their order."]}, "run_times": {"this_property": ["The learned potential PET-OMat, relaxations of a supercell with a vacancy (53 atoms, 1 defect position): 22 s on 16 vCPUs (AMD EPYC).", "Our DFT code, r²SCAN+rVV10 relaxation in a fixed cell, 2 runs (16 k-points, spin-polarised): 89 s (53 atoms, 5 steps) and 5.0 min (54 atoms, 4 steps) on 16 vCPUs.", "Our DFT code, r²SCAN+rVV10 single point, 4 runs (spin-polarised): from 27 s (6 atoms, 1,125 k-points) to 13 min (53 atoms, 5×5×5 k-mesh) on 16 vCPUs (Intel Xeon), summing to 21 min.", "Our DFT code, r²SCAN+rVV10 single point, 2 runs (6 atoms, 144 k-points, spin-polarised): 25 to 28 s each on 4 vCPUs (Intel Xeon).", "Together these used 7.6 vCPU-hours.", "Its runs, timed or not, include those on the perfect crystal, but not any shared ones behind its element's energy."]}}